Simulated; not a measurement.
{"material": "amorphous SiO₂/largely crystalline HfO₂ with an oxide layer of 75% Tc and 25% B", "family": "dipole layers between amorphous silica and largely crystalline hafnia", "design": {"dopant": "B", "codopant": "Tc", "share": 75}, "added_cations_1e14_per_cm2": {"B": 1.81, "Tc": 5.44}, "method": "Learned potentials made this structure. NEP89 quenched the two films, and PET-MAD relaxed them, and then, with every mass set to 25 u, melted the middle of the stack at 5000 K, held it at 3200 K for 4.5 ps, cooled it to 1400 K in 9 ps and then to 100 K, and relaxed it. r²SCAN at 500 eV (PAW, Γ point, dipole correction) then relaxed it for up to 12 steps, towards 0.12 eV/Å. Atoms tagged 0 stayed where the potentials put them, and those tagged 2 moved as one body. The undoped stacks' and crystalline oxides' values were calculated beforehand in the DFT code, with the same PAW files. A threshold shift is the vacuum step of a blank, which is the same stack with a layer of HfO₂, less this stack's. In trials with Tc alone, no chain of bonds joined the silica to the hafnia in 8 of 11 cells. The shift of such a cell is that of two separate faces with the oxide between them, and not of a bonded gate stack.", "check_against_measurements": "This method missed its check: for six elements, differences between mean shifts were 0.32 V off, where 0.25 was allowed and predicting no change gives 0.44. That supports a large change's direction, and not its size. The other quantities are unchecked. No measured shift was compared for B. No measured shift was compared for Tc.", "limits": "There is no silicon channel, gate metal or fixed charge, and the layer was put at the interface by hand. The potentials have no explicit long-range electrostatics. PET-MAD's energies favour large dipoles more than r²SCAN's do, so it probably exaggerates differences between layers. The slab's free faces can set its gap. The melt's height is fixed by an assumed volume for each oxide, which the added thickness mostly repeats.", "note": "This is one small glass. Its step scatters from glass to glass by 0.6 to 1.2 V, depending on the layer, so only the mean of many is a prediction. A state's shares are as the DFT code divides it among the atoms, and another division would give other shares.", "zero_of_the_shifts": "The blank only adds HfO₂ to HfO₂, which should shift nothing, yet its vacuum step lies 0.26 ± 0.05 V from that of the stack with no layer, for an unknown cause. So the zero of these shifts is unsure by about that much, and those from the blank were mostly more negative than the measured ones.", "r2SCAN": {"vacuum_step_hafnia_less_silica_eV": 0.147, "slab_gap_eV": 1.116, "highest_filled_state_shares": {"O": 0.95, "Si": 0.0, "Hf": 0.05, "Tc": 0.0, "B": 0.0}, "lowest_empty_state_shares": {"O": 0.47, "Si": 0.02, "Hf": 0.0, "Tc": 0.51, "B": 0.0}, "threshold_shift_V": -0.602, "largest_force_left_eV_per_angstrom": 0.114, "dopants": {"B": {"effective_coordination_number": 2.98, "oxygen_bond_angstrom": 1.367, "share_of_its_oxygens_on_Si": 0.0, "share_of_its_oxygens_on_Hf": 0.83}, "Tc": {"effective_coordination_number": 4.1, "oxygen_bond_angstrom": 1.744, "share_of_its_oxygens_on_Si": 0.18, "share_of_its_oxygens_on_Hf": 0.43}}, "Si_O_Si_bridges": 45, "oxygens_on_one_Si": 6, "O_O_bonds": 0}, "structure_from_the_learned_potentials": {"cell_angstrom": [10.5, 10.5, 32.0], "elements": "O O Si Si Si O O O Si O O Si O O Si O Si O Si Si O O O O O Si O Si O O O O Si O Si Si O O Si O O O O Si O O O O O O Si O O Si O O O O O O Si O Si O Si Si O O O Si Si O O O O O O O Hf O O Hf O Hf O Hf Hf O Hf O Hf Hf O O Hf O O O Hf O O O O O O Hf O O Hf O O Hf O O Hf O Hf O Hf O Hf Hf Hf O Hf O Hf O O O Hf O O O O O O O O O Hf O O Hf Tc O B O Tc O O O O O O O O O O O O O O O O O O Tc Tc O B Tc O O Tc O", "tags": "11100011100110011011101000011110000000100010011110101111001111101011100022111121112122111221121122212221122111211111211112212211121212112211111211111111111111111111111111111111", "positions_angstrom": [[4.408, 0.329, 11.081], [8.917, 0.112, 11.502], [0.681, 6.738, 11.182], [5.177, 0.056, 7.109], [10.236, 8.836, 7.495], [8.065, 0.122, 8.808], [9.93, 4.251, 13.87], [2.126, 9.664, 10.314], [6.046, 2.424, 13.912], [1.141, 4.42, 7.889], [4.697, 5.555, 5.928], [10.319, 0.774, 11.845], [7.595, 2.661, 13.427], [2.021, 5.082, 5.524], [1.091, 3.98, 6.322], [1.725, 7.712, 11.963], [4.715, 10.281, 12.579], [6.965, 6.523, 7.072], [7.825, 10.428, 10.363], [4.689, 4.092, 9.536], [1.198, 6.416, 9.674], [5.476, 10.496, 8.672], [8.026, 6.634, 9.488], [4.266, 1.364, 6.71], [8.49, 2.088, 7.079], [3.159, 6.142, 6.054], [2.283, 10.496, 5.738], [5.308, 1.011, 9.939], [1.598, 5.735, 14.734], [0.454, 1.159, 10.358], [4.931, 6.351, 12.963], [9.384, 10.019, 6.699], [2.674, 8.983, 6.252], [4.204, 9.258, 6.83], [2.622, 1.268, 6.722], [8.585, 3.684, 6.736], [8.774, 4.814, 7.916], [2.877, 6.382, 7.642], [1.153, 0.052, 9.376], [6.706, 0.15, 6.503], [2.934, 7.616, 5.37], [1.292, 8.655, 7.084], [0.769, 10.163, 12.514], [8.154, 0.487, 7.23], [1.854, 2.555, 6.144], [7.419, 8.883, 10.534], [3.141, 4.532, 9.464], [6.795, 1.734, 21.047], [5.179, 4.658, 10.972], [9.471, 7.399, 7.302], [4.533, 4.845, 12.459], [7.084, 4.106, 6.145], [5.688, 8.973, 12.714], [9.145, 2.796, 13.957], [6.737, 1.08, 10.697], [2.408, 10.022, 21.602], [10.009, 3.853, 5.889], [5.543, 4.683, 8.292], [3.242, 9.68, 12.908], [9.739, 7.482, 11.227], [8.172, 7.491, 10.831], [7.331, 6.906, 12.095], [2.002, 9.305, 11.929], [2.164, 1.002, 8.282], [6.105, 7.444, 12.997], [2.068, 5.464, 8.705], [10.06, 1.934, 12.916], [4.791, 2.47, 9.511], [5.169, 3.675, 13.376], [8.352, 6.4, 7.934], [6.032, 5.204, 6.818], [10.206, 9.215, 9.076], [9.417, 3.308, 24.985], [1.911, 10.169, 24.366], [6.294, 4.124, 17.808], [3.961, 2.854, 16.882], [6.666, 9.672, 18.578], [7.07, 1.529, 17.455], [3.353, 8.569, 24.815], [8.633, 9.84, 20.842], [5.129, 1.967, 19.062], [8.877, 1.525, 20.713], [9.995, 8.652, 26.63], [5.861, 3.575, 23.652], [1.942, 1.574, 26.291], [3.122, 1.532, 24.628], [3.522, 5.159, 20.952], [5.145, 5.58, 23.768], [3.704, 8.454, 21.055], [4.171, 3.351, 24.781], [8.728, 1.39, 24.78], [4.808, 0.976, 20.994], [0.208, 8.549, 22.141], [6.852, 4.725, 25.526], [5.947, 10.321, 23.777], [8.158, 2.979, 19.278], [9.808, 7.002, 24.744], [7.254, 7.715, 26.556], [5.979, 6.589, 25.604], [9.495, 1.397, 22.754], [9.922, 10.144, 24.49], [1.546, 3.524, 24.492], [2.022, 8.62, 26.445], [6.896, 1.947, 24.167], [1.902, 4.077, 20.66], [0.668, 6.895, 26.205], [1.765, 6.784, 24.506], [2.594, 5.062, 22.798], [0.677, 0.048, 22.711], [9.146, 2.465, 15.54], [1.934, 5.0, 26.514], [6.672, 6.265, 22.233], [4.64, 0.259, 16.794], [7.7, 9.425, 22.991], [6.31, 3.529, 19.943], [1.821, 1.738, 22.943], [8.761, 5.212, 24.746], [4.676, 1.472, 22.948], [1.003, 3.562, 22.361], [1.677, 0.953, 18.181], [1.176, 6.791, 22.523], [3.065, 5.145, 24.806], [0.553, 3.357, 26.186], [4.564, 4.763, 19.155], [8.424, 8.512, 25.151], [9.937, 1.392, 26.473], [10.13, 8.436, 20.134], [10.425, 5.216, 22.947], [7.557, 4.554, 22.989], [7.421, 10.305, 25.149], [9.287, 4.817, 19.814], [9.958, 5.183, 26.526], [4.706, 5.72, 16.936], [5.438, 8.36, 24.368], [7.5, 6.881, 24.079], [7.391, 5.226, 20.42], [3.983, 6.736, 25.866], [4.349, 10.493, 25.053], [9.919, 3.3, 20.998], [5.275, 9.69, 21.774], [8.135, 3.304, 17.033], [5.141, 3.878, 21.619], [9.16, 0.757, 18.662], [0.729, 10.242, 26.079], [1.277, 4.608, 13.548], [5.352, 1.001, 13.451], [7.984, 8.991, 21.755], [7.281, 7.059, 17.282], [2.041, 0.385, 19.714], [2.361, 6.84, 20.831], [2.916, 1.768, 20.428], [4.955, 6.774, 21.274], [3.408, 8.189, 16.176], [1.957, 6.412, 17.675], [4.04, 7.751, 18.85], [9.35, 4.659, 17.858], [6.642, 7.425, 14.568], [3.791, 10.121, 19.617], [7.68, 4.892, 15.61], [10.243, 6.5, 20.335], [3.024, 8.023, 22.94], [8.115, 9.946, 16.201], [1.354, 9.094, 19.414], [9.169, 8.602, 18.306], [0.4, 0.689, 20.663], [0.565, 5.318, 11.935], [1.784, 3.099, 14.06], [8.167, 10.007, 17.884], [5.223, 1.764, 17.174], [2.928, 4.79, 12.522], [5.145, 4.861, 17.926], [3.477, 7.047, 17.394], [7.862, 7.702, 21.355], [6.085, 2.464, 15.529], [7.761, 6.624, 15.738], [9.33, 7.125, 15.485]]}, "structure_after_r2SCAN": {"cell_angstrom": [10.5, 10.5, 32.0], "elements": "O O Si Si Si O O O Si O O Si O O Si O Si O Si Si O O O O O Si O Si O O O O Si O Si Si O O Si O O O O Si O O O O O O Si O O Si O O O O O O Si O Si O Si Si O O O Si Si O O O O O O O Hf O O Hf O Hf O Hf Hf O Hf O Hf Hf O O Hf O O O Hf O O O O O O Hf O O Hf O O Hf O O Hf O Hf O Hf O Hf Hf Hf O Hf O Hf O O O Hf O O O O O O O O O Hf O O Hf Tc O B O Tc O O O O O O O O O O O O O O O O O O Tc Tc O B Tc O O Tc O", "tags": "11100011100110011011101000011110000000100010011110101111001111101011100022111121112122111221121122212221122111211111211112212211121212112211111211111111111111111111111111111111", "positions_angstrom": [[4.433, 0.264, 11.074], [8.928, 0.101, 11.489], [0.675, 6.706, 11.179], [5.177, 0.056, 7.109], [10.236, 8.836, 7.495], [8.065, 0.122, 8.808], [9.947, 4.192, 13.841], [2.141, 9.622, 10.285], [6.103, 2.329, 13.856], [1.141, 4.42, 7.889], [4.697, 5.555, 5.928], [10.346, 0.736, 11.799], [7.63, 2.608, 13.314], [2.021, 5.082, 5.524], [1.091, 3.98, 6.322], [1.732, 7.668, 11.95], [4.734, 10.195, 12.568], [6.965, 6.523, 7.072], [7.827, 10.413, 10.363], [4.69, 4.081, 9.534], [1.187, 6.41, 9.663], [5.476, 10.496, 8.672], [8.027, 6.632, 9.481], [4.266, 1.364, 6.71], [8.49, 2.088, 7.079], [3.159, 6.142, 6.054], [2.283, 10.496, 5.738], [5.309, 0.997, 9.947], [1.616, 5.652, 14.69], [0.475, 1.133, 10.326], [4.965, 6.233, 13.025], [9.384, 10.019, 6.699], [2.674, 8.983, 6.252], [4.204, 9.258, 6.83], [2.622, 1.268, 6.722], [8.585, 3.684, 6.736], [8.774, 4.814, 7.916], [2.877, 6.382, 7.642], [1.167, 0.023, 9.359], [6.706, 0.15, 6.503], [2.934, 7.616, 5.37], [1.292, 8.655, 7.084], [0.777, 10.116, 12.474], [8.154, 0.487, 7.23], [1.854, 2.555, 6.144], [7.425, 8.869, 10.542], [3.144, 4.531, 9.456], [6.748, 1.437, 20.897], [5.186, 4.637, 10.967], [9.471, 7.399, 7.302], [4.551, 4.757, 12.464], [7.084, 4.106, 6.145], [5.671, 8.862, 12.713], [9.17, 2.722, 13.874], [6.742, 1.068, 10.694], [2.421, 9.735, 21.483], [10.009, 3.853, 5.889], [5.543, 4.683, 8.292], [3.246, 9.63, 12.886], [9.735, 7.451, 11.235], [8.168, 7.469, 10.836], [7.318, 6.844, 12.066], [2.014, 9.257, 11.903], [2.164, 1.002, 8.282], [6.12, 7.348, 13.02], [2.068, 5.464, 8.705], [10.13, 1.935, 12.824], [4.784, 2.457, 9.523], [5.168, 3.542, 13.329], [8.352, 6.4, 7.934], [6.032, 5.204, 6.818], [10.206, 9.215, 9.076], [9.418, 2.992, 24.847], [1.912, 9.853, 24.228], [6.253, 3.834, 17.686], [4.01, 2.553, 16.63], [6.636, 9.392, 18.545], [7.065, 1.192, 17.298], [3.355, 8.253, 24.677], [8.64, 9.537, 20.699], [5.086, 1.647, 18.893], [8.83, 1.22, 20.601], [9.997, 8.336, 26.492], [5.862, 3.252, 23.519], [1.943, 1.258, 26.153], [3.124, 1.216, 24.49], [3.494, 4.854, 20.817], [5.144, 5.273, 23.621], [3.678, 8.137, 20.93], [4.172, 3.035, 24.643], [8.729, 1.074, 24.643], [4.754, 0.644, 20.874], [0.218, 8.232, 21.996], [6.853, 4.409, 25.388], [5.95, 10.007, 23.649], [8.113, 2.665, 19.125], [9.809, 6.686, 24.606], [7.255, 7.399, 26.418], [5.98, 6.273, 25.467], [9.477, 1.077, 22.608], [9.923, 9.828, 24.352], [1.548, 3.208, 24.354], [2.024, 8.304, 26.307], [6.895, 1.627, 24.022], [1.887, 3.744, 20.521], [0.669, 6.579, 26.067], [1.766, 6.468, 24.368], [2.571, 4.753, 22.654], [0.694, -0.272, 22.576], [9.178, 2.288, 15.42], [1.935, 4.684, 26.376], [6.66, 5.968, 22.112], [4.68, -0.035, 16.597], [7.677, 9.119, 22.833], [6.278, 3.252, 19.821], [1.802, 1.433, 22.796], [8.762, 4.896, 24.608], [4.659, 1.163, 22.809], [0.984, 3.247, 22.222], [1.591, 0.642, 18.039], [1.161, 6.467, 22.407], [3.066, 4.829, 24.668], [0.555, 3.041, 26.048], [4.502, 4.45, 19.0], [8.425, 8.196, 25.013], [9.939, 1.076, 26.335], [10.122, 8.082, 20.016], [10.406, 4.895, 22.816], [7.539, 4.244, 22.833], [7.422, 9.989, 25.011], [9.257, 4.496, 19.673], [9.959, 4.867, 26.388], [4.621, 5.375, 16.768], [5.439, 8.044, 24.23], [7.501, 6.576, 23.937], [7.366, 4.91, 20.285], [3.985, 6.42, 25.728], [4.35, 10.177, 24.915], [9.89, 2.974, 20.852], [5.256, 9.382, 21.642], [8.075, 3.017, 16.908], [5.101, 3.563, 21.477], [9.129, 0.448, 18.524], [0.731, 9.926, 25.941], [1.29, 4.528, 13.509], [5.41, 0.896, 13.429], [7.986, 8.684, 21.605], [7.17, 6.731, 17.27], [2.005, 0.072, 19.56], [2.343, 6.532, 20.692], [2.888, 1.46, 20.237], [4.948, 6.463, 21.119], [3.32, 7.825, 16.004], [1.887, 6.072, 17.556], [4.006, 7.404, 18.666], [9.256, 4.406, 17.712], [6.718, 7.331, 14.566], [3.747, 9.782, 19.468], [7.64, 4.703, 15.466], [10.234, 6.153, 20.196], [3.024, 7.705, 22.802], [8.049, 9.574, 16.134], [1.328, 8.777, 19.278], [9.124, 8.258, 18.212], [0.396, 0.386, 20.518], [0.573, 5.27, 11.907], [1.799, 3.03, 14.052], [8.129, 9.674, 17.813], [5.234, 1.457, 17.056], [2.94, 4.718, 12.506], [5.084, 4.542, 17.776], [3.4, 6.7, 17.237], [7.895, 7.389, 21.21], [6.224, 2.345, 15.47], [7.748, 6.404, 15.737], [9.332, 6.9, 15.603]]}, "run_times": ["melt and quench of 2 cells with the learned potential PET-MAD, 64 runs (176 atoms): 3,810 to 7,221 s each on 4 vCPUs (AMD EPYC).", "r²SCAN relaxation, 127 runs (176 atoms): 197 to 989 s each on 16 vCPUs (AMD EPYC, Intel Xeon).", "HSE06 single point, 3 runs (176 atoms): 1,290 to 1,454 s each on 16 vCPUs (AMD EPYC, Intel Xeon)."]}